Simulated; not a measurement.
{"formula": "CuGaTe2", "space_group": "I-42d", "property": "Seebeck coefficient against doping and temperature", "of": {"carriers": "electrons"}, "method": {"name": "Boltzmann equation at a constant relaxation time, on r²SCAN's bands with spin–orbit coupling and without rVV10", "program": "The DFT code and BoltzTraP2 26.3.1", "known_error": "In our tests on 18 doped crystals with gaps under 1 eV in r²SCAN, it missed 76 measured coefficients by 24 μV/K in the median, and nine in ten by under 100."}, "notes": ["BoltzTraP2 interpolated the bands from 179 k-points that symmetry leaves distinct, and misses further points near the edges by about 2 meV.", "Each mass is that of one parabolic band with as many electrons and the same conductivity or Seebeck coefficient. Those are of the electrons alone, and count the undoped crystal's own among them.", "The values without an axis are for grains of all orientations side by side.", "While one sign of carrier conducts, the coefficient depends on how the relaxation time changes with energy, and not on its length. The second set of values has scattering in proportion to the density of states, which in doped crystals missed measurements by more, nearly always falling short, and sometimes had the wrong sign.", "Doping only moves the Fermi level in the static crystal's bands, which is crude at 10²¹ per cm³. Phonon drag and polarons are left out, and whether the crystal can be so doped or so heated isn't calculated.", "The remaining notes are on the crystal's structure and ground state.", "r²SCAN+rVV10 puts Cu's and Ag's filled d levels too high, so such a compound's gap is typically 0.6 to 1.1 eV too narrow, and can close.", "With spin–orbit coupling a gap in r²SCAN+rVV10 is usually too narrow, so it needn't be nearer the real one than the gap without."], "caution": "Some of these results are doubtful; see the notes after them.", "structure": {"cell": {"a": 6.002, "c": 11.954}, "sites": [["Cu", "4a", 0, 0, 0], ["Ga", "4b", 0, 0, 0.5], ["Te", "8d", 0.2382, 0.25, 0.125]], "relaxed_in": "r²SCAN+rVV10", "starting_structure": "a calculated one from the Materials Project"}, "values": {"net_doping_per_cm3": [1e+18, 1e+19, 1e+20, 1e+21], "seebeck_coefficient_microvolt_per_K": {"300 K": [-240, -156, -95, -42], "600 K": [-472, -302, -176, -78], "900 K": [-369, -402, -241, -108]}, "seebeck_coefficient_with_scattering_by_density_of_states_microvolt_per_K": {"300 K": [-122, 20, -10, 3], "600 K": [-269, -91, -5, 2], "900 K": [-308, -187, -42, -3]}, "seebeck_coefficient_by_axis_microvolt_per_K": {"a": {"300 K": [-243, -159, -96, -44], "600 K": [-476, -306, -178, -81], "900 K": [-382, -406, -244, -112]}, "c": {"300 K": [-234, -149, -94, -39], "600 K": [-462, -294, -172, -72], "900 K": [-337, -393, -233, -98]}}, "conductivity_over_relaxation_time_1e18_per_ohm_m_s": {"300 K": [0.24, 1.6, 10, 67], "600 K": [0.13, 1.2, 9.3, 62], "900 K": [0.16, 0.9, 7.9, 55]}, "conductivity_over_relaxation_time_by_axis_1e18_per_ohm_m_s": {"a": {"300 K": [0.25, 1.6, 11, 72], "600 K": [0.14, 1.2, 9.9, 67], "900 K": [0.17, 0.96, 8.4, 60]}, "c": {"300 K": [0.24, 1.5, 8.9, 56], "600 K": [0.12, 1.1, 8.1, 51], "900 K": [0.14, 0.79, 6.8, 45]}}, "undoped_seebeck_coefficient_microvolt_per_K": {"600 K": -258, "900 K": -152}, "undoped_seebeck_coefficient_with_scattering_by_density_of_states_microvolt_per_K": {"600 K": -484, "900 K": -286}, "undoped_seebeck_coefficient_by_axis_microvolt_per_K": {"a": {"600 K": -276, "900 K": -173}, "c": {"600 K": -218, "900 K": -106}}, "undoped_conductivity_over_relaxation_time_1e18_per_ohm_m_s": {"600 K": 0.0072, "900 K": 0.12}, "undoped_conductivity_over_relaxation_time_by_axis_1e18_per_ohm_m_s": {"a": {"600 K": 0.0074, "900 K": 0.13}, "c": {"600 K": 0.0069, "900 K": 0.11}}, "undoped_carriers_of_each_sign_per_cm3": {"600 K": 3.7e+16, "900 K": 8.2e+17}, "fermi_level_above_the_conduction_band_bottom_eV": {"300 K": [0.02, 0.1, 0.21, 0.43], "600 K": [-0.1, 0.03, 0.18, 0.41], "900 K": [-0.23, -0.08, 0.12, 0.38]}, "conductivity_mass_in_electron_masses": {"300 K": [0.12, 0.18, 0.28, 0.42], "600 K": [0.21, 0.24, 0.3, 0.46], "900 K": [0.31, 0.32, 0.36, 0.52]}, "seebeck_mass_in_electron_masses": {"300 K": [0.13, 0.3, 0.73, 1.4], "600 K": [0.43, 0.52, 0.84, 1.4], "900 K": [0.76, 0.8, 0.97, 1.3]}, "highest_power_factor_over_relaxation_time_1e10_W_per_m_K2_s": {"300 K": 13, "600 K": 41, "900 K": 68}, "doping_at_that_power_factor_per_cm3": {"300 K": 7e+20, "600 K": 6e+20, "900 K": 6e+20}, "seebeck_coefficient_at_that_power_factor_microvolt_per_K": {"300 K": -51, "600 K": -101, "900 K": -136}, "with_a_coefficient_of_at_least_100_microvolt_per_K": {"highest_power_factor_over_relaxation_time_1e10_W_per_m_K2_s": {"300 K": 8.7}, "doping_at_that_power_factor_per_cm3": {"300 K": 8e+19}, "seebeck_coefficient_at_that_power_factor_microvolt_per_K": {"300 K": -100}}, "gap_of_these_bands_eV": 0.61}, "ground_state": {"method": "r²SCAN+rVV10", "program": "dft", "energy_above_hull_meV_per_atom": 0, "magnetic_order": "none"}, "notes_on_the_results": {"notes": ["The undoped crystal's own electrons and holes change the coefficient by 10 μV/K or more up to 10¹⁸ per cm³ at 900 K, and the second set's often at heavier doping and lower temperature too. Those values hang on the gap, and on giving electrons and holes the same relaxation time. r²SCAN usually makes a gap too narrow. HSE06 gives these bands a gap of 1.18 eV.", "The bands have a gap of 0.61 eV, against a gap of 0.79 eV without spin–orbit coupling.", "Within 0.3 eV of their bottom, the conduction bands have minima at Γ (one valley), at the zone-boundary point k = (0.5, 0.5, 0) (2 valleys, 0.10 eV higher) and at the zone-boundary point k = (0.5, 0.5, 0) (2 valleys, 0.21 eV higher). Here k is in the reciprocal axes of the conventional cell. Valleys with a barrier of under 15 meV between them count as one.", "The undoped values hang on the gap, and the coefficient above all on the assumption that electrons and holes have the same relaxation time. At 600 K they hold only for a perfect crystal, since a real one's defects can outnumber so few carriers. At 300 K the gap is too wide for the sums to give them.", "The highest power factor is sought among the dopings of 10¹⁷ to 10²¹ per cm³ that give the coefficient the carriers' own sign, and leave the Fermi level within 0.5 eV of the gap. At 300 K its coefficient is under 100 μV/K in size, so the carriers' own conduction of heat would leave a poor thermoelectric.", "The remaining notes are on the crystal's structure and ground state.", "Learned potentials relaxed some other structures of this formula and put them higher, and DFT didn't calculate them, so one may still be lower."]}, "run_times": {"this_property": ["r²SCAN single point, 2 runs (8 atoms): 11 s (75 k-points) and 11 s (200 k-points) on 4 vCPUs (AMD EPYC).", "r²SCAN single point with band energies, 2 runs (8 atoms, 5×5×5 k-mesh): 10 s (bands at 3 k-points) and 25 s (bands at 70 k-points) on 4 vCPUs (AMD EPYC).", "r²SCAN+SOC single point with band energies, 4 runs (8 atoms, 5×5×5 k-mesh): from 33 s (bands at 27 k-points) to 60 s (bands at 70 k-points) on 16 vCPUs, summing to 3.3 min.", "BoltzTraP2, band interpolation and Boltzmann transport (8 atoms, 14 bands, 179 irreducible k-points): 10 s on 4 vCPUs (AMD EPYC).", "BoltzTraP2, band interpolation and search for valleys (8 atoms, 14 bands, 179 irreducible k-points): 8 s on 4 vCPUs (AMD EPYC).", "Together these used 58 vCPU-minutes."]}}